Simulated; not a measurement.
{"formula": "Cd7ZnTe8", "space_group": "F-43m", "property": "vacancy", "of": {"defect": "Zn vacancy", "charge": 0}, "method": {"name": "r²SCAN+rVV10 supercell, relaxed in a fixed cell", "program": "dft", "known_error": "In 25 pure metals the vacancy's energy was 0.3 eV from the measured one on average and up to 1.1 eV off, and five vacancies other than O's in compounds with a gap were 0.2 to 1.1 eV too low; no alloy or metallic compound was checked, and of magnetic compounds only two oxides, whose O vacancies were 0.3 and 0.9 eV too high."}, "notes": ["It is in a supercell of 64 atoms that repeats every 12.9 Å.", "In the compound the chemical potential of Zn is at most its element's, and wherever it is lower, the vacancy costs less by as much.", "A hybrid might put the form with bonded anions lowest, since a functional without exact exchange favours holes that are spread out. HSE with 34.5% exact exchange and spin–orbit coupling puts the Te–Te pair of CdTe's Cd vacancy 0.52 eV under the tetrahedral form (Kavanagh et al., arXiv:2103.00984).", "This functional tends to spread holes that may really be localised, with a distortion and a deep level, and no starting structure was made to localise a single one.", "Only the neutral defect was calculated, though in a crystal with a gap a charged one may cost less.", "The values leave out spin–orbit coupling.", "The remaining notes are on the crystal's structure and ground state.", "Without spin–orbit coupling, a narrow gap in r²SCAN+rVV10 of a compound of Sb, Te, Hg or Tl can be too wide as well as too narrow.", "With spin–orbit coupling a gap in r²SCAN+rVV10 is usually too narrow, so it needn't be nearer the real one than the gap without."], "caution": "Some of these results are doubtful; see the notes after them.", "structure": {"cell": {"a": 12.924}, "sites": [["Cd", "4a", 0, 0, 0], ["Cd", "24g", 0.0015, 0.25, 0.25], ["Zn", "4b", 0.5, 0.5, 0.5], ["Te", "16e", 0.3804, 0.3804, 0.3804], ["Te", "16e", 0.8749, 0.8749, 0.8749]], "relaxed_in": "r²SCAN+rVV10", "starting_structure": "an ordered model of a disordered alloy, made by putting other elements into a structure from the Materials Project or the Crystallography Open Database and relaxing it with the learned potential PET-OMat"}, "values": {"formation_energy_with_its_atom_put_in_its_element_eV": 2.63, "the_same_with_no_atom_moved_eV": 2.86, "element_as": "hcp Zn (space group P6_3/mmc)", "change_of_net_moment_muB": 0.0}, "ground_state": {"method": "r²SCAN+rVV10", "program": "dft", "energy_above_hull_meV_per_atom": 7, "magnetic_order": "none"}, "notes_on_the_results": {"notes": ["The energy with no atom moved is rough, since it adds the gain by relaxing as found on the relaxation's coarser k-points.", "Relaxing moves the nearest atoms: 4 Te by 0.12 Å inwards.", "The crystal's gap in r²SCAN+rVV10 is 1.19 eV, and the vacancy leaves 2.0 holes in the valence band or near it. Electrons or holes crowd the band of so small a cell, and an estimate of that, 0.09 eV, has been taken off the energy.", "The final run's finer k-points raised the vacancy's energy by 0.08 eV, which is included. A learned potential (PET-OMat) gave DFT its first guess, and found no other low minimum by pushing the atoms around this vacancy. A further starting structure for DFT had a new bond between two of the vacancy's anions. That gave no clearly lower form. Also relaxed: the same site from a starting structure with bonded anions, 0.42 eV higher (its largest move is Te's 0.77 Å and its shortest new contact is Te–Te at 2.83 Å).", "The remaining notes are on the crystal's structure and ground state.", "The ground state's band edges weren't searched for again with spin–orbit coupling, so its gap with that may be too wide."]}, "run_times": {"this_property": ["The learned potential PET-OMat, relaxations of a supercell with a vacancy (63 atoms, 1 defect position): 38 s on 16 vCPUs (AMD EPYC).", "r²SCAN+rVV10 relaxation in a fixed cell (63 atoms, 4 k-points, 4 steps): 4 s on one H100 GPU.", "r²SCAN+rVV10 relaxation in a fixed cell, 2 runs (4 k-points): 31 s (64 atoms, 4 steps) and 65 s (63 atoms, 7 steps) on 16 vCPUs.", "r²SCAN+rVV10 single point, 4 runs: from 21 s (16 atoms, 108 k-points) to 8.6 min (63 atoms, 4 k-points, spin-polarised) on 4 vCPUs, summing to 15 min.", "r²SCAN+rVV10 single point, 2 runs (63 atoms, 4 k-points, spin-polarised): 54 to 58 s each on 16 vCPUs (AMD EPYC).", "r²SCAN+rVV10 single point (63 atoms, 3×3×3 k-mesh): 4 s on one H100 GPU.", "Together these used 2.1 vCPU-hours and 8 s of an H100.", "Its runs, timed or not, include those on the perfect crystal, but not any shared ones behind its element's energy."]}}